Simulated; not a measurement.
{"formula": "LaSi3N5", "space_group": "P2_12_12_1", "property": "Raman spectrum", "method": {"name": "harmonic modes at Γ, from force constants, Born charges and Raman tensors by perturbation theory in r²SCAN, with Placzek's formula for a powder's areas at 532 nm and 300 K, off resonance", "program": "The DFT code, with our own scripts for the modes, their symmetries and their areas", "known_error": "In our tests on 40 insulators, half of 110 measured Raman lines were met within 1.4%, and nine in ten within 7%; the line of largest area was the one that is measured strongest in 8 of 10 crystals (whose spectra we took from memory), and no efficiency was set against a measured one."}, "notes": ["Strongest means of largest area. Widths aren't calculated, and a narrow line may stand taller.", "Only a few kinds of bond are examined in naming a mode's motion, so it may also stretch others.", "The remaining notes are on the crystal's structure and ground state.", "The gap in r²SCAN is typically 20 to 30% too narrow, by our tests."], "values": {"lines_allowed_by_symmetry": 105, "strongest_line_cm-1": 107, "strongest_line_percent_of_area": 15, "strongest_line_efficiency_1e-9_per_cm_per_sr": 48, "total_efficiency_1e-9_per_cm_per_sr": 330, "lines": [{"frequency_cm-1": 86, "symmetry": "A", "area_percent_of_strongest": 17, "kinetic_energy_and_motion": "La 75%"}, {"frequency_cm-1": 94, "symmetry": "A", "area_percent_of_strongest": 3, "kinetic_energy_and_motion": "La 94%"}, {"frequency_cm-1": 100, "symmetry": "B2", "area_percent_of_strongest": 7, "kinetic_energy_and_motion": "La 92%"}, {"frequency_cm-1": 100, "symmetry": "B1", "area_percent_of_strongest": 5, "kinetic_energy_and_motion": "La 90%"}, {"frequency_cm-1": 107, "symmetry": "A", "area_percent_of_strongest": 100, "kinetic_energy_and_motion": "La 96%"}, {"frequency_cm-1": 117, "symmetry": "B3", "area_percent_of_strongest": 2, "kinetic_energy_and_motion": "La 55%, N 33%"}, {"frequency_cm-1": 119, "symmetry": "B1", "area_percent_of_strongest": "<1", "kinetic_energy_and_motion": "La 69%, Si 15%, N 15%"}, {"frequency_cm-1": 123, "symmetry": "B2", "area_percent_of_strongest": 6, "kinetic_energy_and_motion": "La 92%"}, {"frequency_cm-1": 127, "symmetry": "B3", "area_percent_of_strongest": 9, "kinetic_energy_and_motion": "La 76%"}, {"frequency_cm-1": 138, "symmetry": "B2", "area_percent_of_strongest": 6, "kinetic_energy_and_motion": "La 47%, N 30%, Si 23%"}, {"frequency_cm-1": 139, "symmetry": "B1", "area_percent_of_strongest": 4, "kinetic_energy_and_motion": "N 45%, La 32%, Si 23%"}, {"frequency_cm-1": 149, "symmetry": "B3", "area_percent_of_strongest": 5, "kinetic_energy_and_motion": "La 94%"}, {"frequency_cm-1": 157, "symmetry": "A", "area_percent_of_strongest": 13, "kinetic_energy_and_motion": "N 42%, Si 36%, La 22%"}, {"frequency_cm-1": 166, "symmetry": "B1", "area_percent_of_strongest": 3, "kinetic_energy_and_motion": "La 48%, N 28%, Si 23%"}, {"frequency_cm-1": 194, "symmetry": "B3", "area_percent_of_strongest": 5, "kinetic_energy_and_motion": "N 57%, Si 24%, La 20%"}, {"frequency_cm-1": 201, "symmetry": "B2", "area_percent_of_strongest": 18, "kinetic_energy_and_motion": "N 55%, Si 38%"}, {"frequency_cm-1": 216, "symmetry": "B1", "area_percent_of_strongest": 10, "kinetic_energy_and_motion": "N 69%, Si 27%"}, {"frequency_cm-1": 223, "symmetry": "B2", "area_percent_of_strongest": 30, "kinetic_energy_and_motion": "N 73%, Si 17%"}, {"frequency_cm-1": 252, "symmetry": "B1", "area_percent_of_strongest": "<1", "kinetic_energy_and_motion": "N 50%, Si 47%"}, {"frequency_cm-1": 255, "symmetry": "A", "area_percent_of_strongest": 5, "kinetic_energy_and_motion": "N 67%, Si 32%"}, {"frequency_cm-1": 265, "symmetry": "A", "area_percent_of_strongest": 19, "kinetic_energy_and_motion": "N 63%, Si 34%"}, {"frequency_cm-1": 266, "symmetry": "B3", "area_percent_of_strongest": 11, "kinetic_energy_and_motion": "N 78%, Si 19%"}, {"frequency_cm-1": 270, "symmetry": "B2", "area_percent_of_strongest": 34, "kinetic_energy_and_motion": "N 53%, Si 45%"}, {"frequency_cm-1": 273, "symmetry": "A", "area_percent_of_strongest": 38, "kinetic_energy_and_motion": "N 83%"}, {"frequency_cm-1": 278, "symmetry": "B3", "area_percent_of_strongest": 1, "kinetic_energy_and_motion": "N 65%, Si 33%"}, {"frequency_cm-1": 285, "symmetry": "A", "area_percent_of_strongest": 4, "kinetic_energy_and_motion": "N 52%, Si 47%"}, {"frequency_cm-1": 288, "symmetry": "B2", "area_percent_of_strongest": 3, "kinetic_energy_and_motion": "Si 51%, N 48%"}, {"frequency_cm-1": 300, "symmetry": "A", "area_percent_of_strongest": 3, "kinetic_energy_and_motion": "Si 64%, N 36%"}, {"frequency_cm-1": 310, "symmetry": "B3", "area_percent_of_strongest": "<1", "kinetic_energy_and_motion": "N 60%, Si 39%"}, {"frequency_cm-1": 320, "symmetry": "B1", "area_percent_of_strongest": 10, "kinetic_energy_and_motion": "N 84%"}, {"frequency_cm-1": 334, "symmetry": "B3", "area_percent_of_strongest": "<1", "kinetic_energy_and_motion": "N 51%, Si 49%"}, {"frequency_cm-1": 343, "symmetry": "A", "area_percent_of_strongest": 32, "kinetic_energy_and_motion": "N 78%, Si 21%"}, {"frequency_cm-1": 358, "symmetry": "B2", "area_percent_of_strongest": 13, "kinetic_energy_and_motion": "N 76%, Si 24%"}, {"frequency_cm-1": 361, "symmetry": "B3", "area_percent_of_strongest": "<1", "kinetic_energy_and_motion": "N 66%, Si 34%"}, {"frequency_cm-1": 362, "symmetry": "B1", "area_percent_of_strongest": 1, "kinetic_energy_and_motion": "N 64%, Si 36%"}, {"frequency_cm-1": 386, "symmetry": "B1", "area_percent_of_strongest": "<1", "kinetic_energy_and_motion": "N 79%, Si 20%"}, {"frequency_cm-1": 386, "symmetry": "B2", "area_percent_of_strongest": "<1", "kinetic_energy_and_motion": "N 65%, Si 34%"}, {"frequency_cm-1": 394, "symmetry": "A", "area_percent_of_strongest": 3, "kinetic_energy_and_motion": "N 63%, Si 37%"}, {"frequency_cm-1": 406, "symmetry": "B1", "area_percent_of_strongest": 8, "kinetic_energy_and_motion": "N 63%, Si 37%"}, {"frequency_cm-1": 412, "symmetry": "B2", "area_percent_of_strongest": 7, "kinetic_energy_and_motion": "N 62%, Si 38%"}, {"frequency_cm-1": 412, "symmetry": "B3", "area_percent_of_strongest": 9, "kinetic_energy_and_motion": "Si 50%, N 49%"}, {"frequency_cm-1": 413, "symmetry": "A", "area_percent_of_strongest": 3, "kinetic_energy_and_motion": "N 67%, Si 32%"}, {"frequency_cm-1": 422, "symmetry": "B3", "area_percent_of_strongest": 3, "kinetic_energy_and_motion": "N 54%, Si 46%"}, {"frequency_cm-1": 430, "symmetry": "B1", "area_percent_of_strongest": 3, "kinetic_energy_and_motion": "N 61%, Si 39%"}, {"frequency_cm-1": 431, "symmetry": "B2", "area_percent_of_strongest": 4, "kinetic_energy_and_motion": "N 71%, Si 29%"}, {"frequency_cm-1": 443, "symmetry": "B2", "area_percent_of_strongest": 5, "kinetic_energy_and_motion": "N 69%, Si 31%"}, {"frequency_cm-1": 451, "symmetry": "A", "area_percent_of_strongest": "<1", "kinetic_energy_and_motion": "N 60%, Si 40%"}, {"frequency_cm-1": 454, "symmetry": "B3", "area_percent_of_strongest": "<1", "kinetic_energy_and_motion": "Si 54%, N 46%"}, {"frequency_cm-1": 461, "symmetry": "B3", "area_percent_of_strongest": 7, "kinetic_energy_and_motion": "N 58%, Si 42%"}, {"frequency_cm-1": 465, "symmetry": "B1", "area_percent_of_strongest": "<1", "kinetic_energy_and_motion": "Si 68%, N 32%"}, {"frequency_cm-1": 482, "symmetry": "A", "area_percent_of_strongest": 17, "kinetic_energy_and_motion": "N 55%, Si 45%"}, {"frequency_cm-1": 490, "symmetry": "B2", "area_percent_of_strongest": "<1", "kinetic_energy_and_motion": "Si 59%, N 41%"}, {"frequency_cm-1": 501, "symmetry": "B3", "area_percent_of_strongest": "<1", "kinetic_energy_and_motion": "Si 52%, N 48%"}, {"frequency_cm-1": 504, "symmetry": "A", "area_percent_of_strongest": 8, "kinetic_energy_and_motion": "N 50%, Si 49%"}, {"frequency_cm-1": 504, "symmetry": "B1", "area_percent_of_strongest": 1, "kinetic_energy_and_motion": "Si 56%, N 44%"}, {"frequency_cm-1": 511, "symmetry": "B1", "area_percent_of_strongest": 3, "kinetic_energy_and_motion": "N 70%, Si 29%"}, {"frequency_cm-1": 518, "symmetry": "B2", "area_percent_of_strongest": "<1", "kinetic_energy_and_motion": "N 65%, Si 34%"}, {"frequency_cm-1": 540, "symmetry": "B3", "area_percent_of_strongest": 1, "kinetic_energy_and_motion": "N 71%, Si 28%"}, {"frequency_cm-1": 549, "symmetry": "A", "area_percent_of_strongest": 21, "kinetic_energy_and_motion": "N 57%, Si 43%"}, {"frequency_cm-1": 560, "symmetry": "A", "area_percent_of_strongest": 4, "kinetic_energy_and_motion": "Si 73%, N 27%"}, {"frequency_cm-1": 571, "symmetry": "B3", "area_percent_of_strongest": 2, "kinetic_energy_and_motion": "Si 65%, N 34%"}, {"frequency_cm-1": 577, "symmetry": "B2", "area_percent_of_strongest": "<1", "kinetic_energy_and_motion": "Si 51%, N 49%"}, {"frequency_cm-1": 592, "symmetry": "B1", "area_percent_of_strongest": 1, "kinetic_energy_and_motion": "Si 54%, N 46%"}, {"frequency_cm-1": 609, "symmetry": "B1", "area_percent_of_strongest": 3, "kinetic_energy_and_motion": "Si 78%, N 22%"}, {"frequency_cm-1": 619, "symmetry": "B2", "area_percent_of_strongest": 1, "kinetic_energy_and_motion": "Si 80%, N 20%"}, {"frequency_cm-1": 651, "symmetry": "A", "area_percent_of_strongest": 21, "kinetic_energy_and_motion": "Si 80%, N 19%"}, {"frequency_cm-1": 654, "symmetry": "B3", "area_percent_of_strongest": 2, "kinetic_energy_and_motion": "Si 71%, N 29%"}, {"frequency_cm-1": 662, "symmetry": "B2", "area_percent_of_strongest": 11, "kinetic_energy_and_motion": "Si 82%, N 18%"}, {"frequency_cm-1": 669, "symmetry": "B1", "area_percent_of_strongest": "<1", "kinetic_energy_and_motion": "Si 67%, N 32%"}, {"frequency_cm-1": 697, "symmetry": "A", "area_percent_of_strongest": 15, "kinetic_energy_and_motion": "Si 58%, N 42%; stretches Si–N"}, {"frequency_cm-1": 698, "symmetry": "B1", "area_percent_of_strongest": 6, "kinetic_energy_and_motion": "Si 52%, N 48%"}, {"frequency_cm-1": 708, "symmetry": "B2", "area_percent_of_strongest": 2, "kinetic_energy_and_motion": "Si 65%, N 35%; stretches Si–N"}, {"frequency_cm-1": 717, "symmetry": "B3", "area_percent_of_strongest": "<1", "kinetic_energy_and_motion": "Si 69%, N 31%; stretches Si–N"}, {"frequency_cm-1": 758, "symmetry": "B3", "area_percent_of_strongest": "<1", "kinetic_energy_and_motion": "N 82%, Si 18%; stretches Si–N"}, {"frequency_cm-1": 760, "symmetry": "B2", "area_percent_of_strongest": "<1", "kinetic_energy_and_motion": "N 81%, Si 19%; stretches Si–N"}, {"frequency_cm-1": 763, "symmetry": "A", "area_percent_of_strongest": 3, "kinetic_energy_and_motion": "N 76%, Si 24%; stretches Si–N"}, {"frequency_cm-1": 764, "symmetry": "B1", "area_percent_of_strongest": "<1", "kinetic_energy_and_motion": "Si 51%, N 49%; stretches Si–N"}, {"frequency_cm-1": 768, "symmetry": "B1", "area_percent_of_strongest": "<1", "kinetic_energy_and_motion": "N 78%, Si 21%; stretches Si–N"}, {"frequency_cm-1": 790, "symmetry": "B2", "area_percent_of_strongest": "<1", "kinetic_energy_and_motion": "N 63%, Si 37%; stretches Si–N"}, {"frequency_cm-1": 793, "symmetry": "A", "area_percent_of_strongest": 20, "kinetic_energy_and_motion": "N 50%, Si 50%; stretches Si–N"}, {"frequency_cm-1": 825, "symmetry": "B3", "area_percent_of_strongest": "<1", "kinetic_energy_and_motion": "N 54%, Si 46%; stretches Si–N"}, {"frequency_cm-1": 838, "symmetry": "A", "area_percent_of_strongest": 3, "kinetic_energy_and_motion": "N 80%, Si 20%; stretches Si–N"}, {"frequency_cm-1": 841, "symmetry": "B3", "area_percent_of_strongest": "<1", "kinetic_energy_and_motion": "N 78%, Si 22%; stretches Si–N"}, {"frequency_cm-1": 852, "symmetry": "B2", "area_percent_of_strongest": 1, "kinetic_energy_and_motion": "N 76%, Si 24%; stretches Si–N"}, {"frequency_cm-1": 854, "symmetry": "B1", "area_percent_of_strongest": 5, "kinetic_energy_and_motion": "N 74%, Si 26%; stretches Si–N"}, {"frequency_cm-1": 872, "symmetry": "B1", "area_percent_of_strongest": "<1", "kinetic_energy_and_motion": "N 86%; stretches Si–N"}, {"frequency_cm-1": 885, "symmetry": "B2", "area_percent_of_strongest": "<1", "kinetic_energy_and_motion": "N 86%; stretches Si–N"}, {"frequency_cm-1": 900, "symmetry": "A", "area_percent_of_strongest": 1, "kinetic_energy_and_motion": "N 80%, Si 20%; stretches Si–N"}, {"frequency_cm-1": 903, "symmetry": "B3", "area_percent_of_strongest": "<1", "kinetic_energy_and_motion": "N 86%; stretches Si–N"}, {"frequency_cm-1": 904, "symmetry": "A", "area_percent_of_strongest": 2, "kinetic_energy_and_motion": "N 84%, Si 16%; stretches Si–N"}, {"frequency_cm-1": 931, "symmetry": "B3", "area_percent_of_strongest": 1, "kinetic_energy_and_motion": "N 80%, Si 20%; stretches Si–N"}, {"frequency_cm-1": 938, "symmetry": "B1", "area_percent_of_strongest": 1, "kinetic_energy_and_motion": "N 84%, Si 16%; stretches Si–N"}, {"frequency_cm-1": 938, "symmetry": "B2", "area_percent_of_strongest": 1, "kinetic_energy_and_motion": "N 86%; stretches Si–N"}, {"frequency_cm-1": 982, "symmetry": "B3", "area_percent_of_strongest": "<1", "kinetic_energy_and_motion": "N 83%, Si 17%; stretches Si–N"}, {"frequency_cm-1": 987, "symmetry": "A", "area_percent_of_strongest": "<1", "kinetic_energy_and_motion": "N 82%, Si 18%; stretches Si–N"}, {"frequency_cm-1": 1002, "symmetry": "B1", "area_percent_of_strongest": 1, "kinetic_energy_and_motion": "N 82%, Si 18%; stretches Si–N"}, {"frequency_cm-1": 1015, "symmetry": "B2", "area_percent_of_strongest": "<1", "kinetic_energy_and_motion": "N 80%, Si 20%; stretches Si–N"}, {"frequency_cm-1": 1029, "symmetry": "B2", "area_percent_of_strongest": "<1", "kinetic_energy_and_motion": "N 83%, Si 17%; stretches Si–N"}, {"frequency_cm-1": 1041, "symmetry": "B1", "area_percent_of_strongest": "<1", "kinetic_energy_and_motion": "N 83%, Si 17%; stretches Si–N"}, {"frequency_cm-1": 1049, "symmetry": "A", "area_percent_of_strongest": 8, "kinetic_energy_and_motion": "N 81%, Si 19%; stretches Si–N"}, {"frequency_cm-1": 1102, "symmetry": "B3", "area_percent_of_strongest": 15, "kinetic_energy_and_motion": "N 79%, Si 20%; stretches Si–N"}, {"frequency_cm-1": 1138, "symmetry": "A", "area_percent_of_strongest": 9, "kinetic_energy_and_motion": "N 87%; stretches Si–N"}, {"frequency_cm-1": 1143, "symmetry": "B3", "area_percent_of_strongest": "<1", "kinetic_energy_and_motion": "N 84%, Si 16%; stretches Si–N"}, {"frequency_cm-1": 1178, "symmetry": "B1", "area_percent_of_strongest": "<1", "kinetic_energy_and_motion": "N 83%, Si 17%; stretches Si–N"}, {"frequency_cm-1": 1195, "symmetry": "B2", "area_percent_of_strongest": "<1", "kinetic_energy_and_motion": "N 81%, Si 19%; stretches Si–N"}], "optical_modes_by_where_symmetry_allows_them": {"Raman": "27A", "Raman and infrared": "26B1 + 26B2 + 26B3"}, "mean_electronic_permittivity": 4.98}, "structure": {"cell": {"a": 4.813, "b": 7.849, "c": 11.308}, "sites": [["La", "4a", 0.0033, 0.0592, 0.1686], ["Si", "4a", 0.0092, 0.1624, 0.8404], ["Si", "4a", 0.0194, 0.2935, 0.5834], ["Si", "4a", 0.0184, 0.4676, 0.0414], ["N", "4a", 0.0387, 0.3421, 0.9218], ["N", "4a", 0.158, 0.2071, 0.7068], ["N", "4a", 0.1673, 0.3896, 0.1667], ["N", "4a", 0.1793, 0.9826, 0.9081], ["N", "4a", 0.1963, 0.6517, 0.9924]], "relaxed_in": "r²SCAN", "starting_structure": "a calculated one from the Materials Project"}, "ground_state": {"method": "r²SCAN", "program": "dft", "energy_above_hull_meV_per_atom": 0, "magnetic_order": "none"}, "notes_on_the_results": {"notes": ["In the vibration at 107 cm⁻¹, with the largest move of an atom taken as 0.1 Å, the first-order changes of length include −0.07 to +0.08 Å for La–N (2.43 to 2.88 Å long, and changing most at 2.88).", "For the three strongest lines, the sites with at least 15% of the kinetic energy are: La (96%) in the A line at 107 cm⁻¹; N1 (47%) and N3 (15%) in the A line at 273 cm⁻¹; Si3 (18%) and N2 (16%) in the B2 line at 270 cm⁻¹. An element's sites are numbered in the structure's order.", "Polar modes are given at their transverse frequencies, with only the Raman area that is scattered within about 15 cm⁻¹ of those. Their longitudinal and oblique waves scatter at other frequencies, up to 1218 cm⁻¹, and are left out of the lines, the total and the shares.", "A separate calculation of its harmonic spectrum, by frozen waves, found no imaginary mode at its own wavevectors."]}, "run_times": {"this_property": ["r²SCAN DFPT Γ-point phonons, permittivity and Born charges with their ground state (36 atoms, 24 k-points, further k-points of its own for the field's response): 2.1 min on 16 vCPUs (AMD EPYC).", "r²SCAN DFPT Raman tensors and χ⁽²⁾ with their ground state (36 atoms, 16 k-points, 24-point k-mesh for the density and further k-points of its own for the field's response): 4.3 min on 16 vCPUs (AMD EPYC).", "Together these used 1.7 vCPU-hours."]}}